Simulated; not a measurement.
{"formula": "AgAuIn", "space_group": "P4/nmm", "property": "relaxed structure and formation energy", "method": {"name": "r²SCAN", "program": "dft", "known_error": "On alloys and other crystals with few anions or none in our tests, it missed measured formation enthalpies by 0.05 eV per atom and volumes by 1.5% on average. Its competing phases and elements may have used any of our builds. Put on one zero, their energies agreed within 0.13 meV per atom in nine of ten, but about one magnetic run in fifty ended in another state."}, "notes": ["A learned potential took the relaxation's first steps, and DFT finished it. No distortion of lower symmetry was looked for, except any that an order of spins or orbitals brings, so the crystal may be unstable against one.", "The values with spin–orbit coupling rest on a further run, with no atom moved. All the others leave it out.", "The hull is built from a list of measured and predicted phases of these elements, in the same method. Most of those were relaxed by a learned potential and then loosely by DFT, which in a few left the potential's cell as it was.", "In our tests the cohesive energies of 22 transition metals missed by 0.4 eV per atom on average, and a compound carries its elements' errors in proportion.", "The states at the Fermi level are averaged over about 0.1 eV.", "The formation energy is relative to fcc Ag, fcc Au and tetragonal In."], "structure": {"origin_choice": 2, "cell": {"a": 3.671, "c": 8.65}, "sites": [["Ag", "2c", 0.25, 0.25, 0.0751], ["Au", "2c", 0.25, 0.25, 0.4099], ["In", "2c", 0.25, 0.25, 0.7424]], "relaxed_in": "r²SCAN", "before_relaxation": {"source": "a calculated one from the Alexandria database", "space_group": "P4/nmm", "origin_choice": 2, "cell": {"a": 3.685, "c": 8.812}, "sites": [["Ag", "2c", 0.25, 0.25, 0.0766], ["Au", "2c", 0.25, 0.25, 0.4126], ["In", "2c", 0.25, 0.25, 0.7447]]}}, "values": {"formation_energy_eV_per_atom": -0.107, "energy_above_hull_meV_per_atom": 86, "cohesive_energy_eV_per_atom": 3.0, "band_gap_eV": 0.0, "states_at_fermi_level_per_eV_per_atom": 0.34, "unenhanced_sommerfeld_coefficient_mJ_per_K2_per_mol_of_atoms": 0.81, "density_g_per_cm3": 11.96, "volume_Å3_per_atom": 19.42, "magnetic_order": "none", "formation_energy_with_spin_orbit_eV_per_atom": -0.104, "band_gap_with_spin_orbit_eV": 0.0, "states_at_fermi_level_with_spin_orbit_per_eV_per_atom": 0.35, "dimensions_of_bonding": 3, "is_polar": false, "nearest_neighbours_Å": {"Ag–In": 2.88, "Au–In": 2.88}, "neighbours": {"Ag": "5 In (1 at 2.88 and 4 at 3.04 Å), 1 Au at 2.90 Å and 4 Ag at 2.90 Å", "Au": "5 In (1 at 2.88 and 4 at 2.91 Å), 1 Ag at 2.90 Å and 4 Au at 3.03 Å", "In": "5 Au (1 at 2.88 and 4 at 2.91 Å) and 5 Ag (1 at 2.88 and 4 at 3.04 Å)"}, "shortest_distances_of_other_pairs_Å": {"In–In": 3.67}, "lowest_mixture_of_other_formulas": [{"formula": "Ag3Au", "space_group": "Pm-3m", "share_of_atoms": 0.444, "formation_energy_eV_per_atom": -0.059, "structure_is_from": "the Materials Project"}, {"formula": "AuIn2", "space_group": "Fm-3m", "share_of_atoms": 0.333, "formation_energy_eV_per_atom": -0.312, "structure_is_from": "the Materials Project"}, {"formula": "AuIn", "space_group": "Cmcm", "share_of_atoms": 0.222, "formation_energy_eV_per_atom": -0.28, "structure_is_from": "our own calculations"}], "energy_above_that_mixture_meV_per_atom": 86}, "notes_on_the_results": {"notes": ["Another structure of this formula, one from Alexandria in space group I4mm, lies 23 meV per atom below the crystal. That structure has a formation energy of −0.130 eV per atom and 19.1 Å³ per atom, and is listed with 3 atoms in its primitive cell. On its own mesh of k-points, that structure's gap is zero in r²SCAN.", "No lower state came from starting with parallel spins."]}, "run_times": {"relaxation_and_ground_state": ["The learned potential PET-MAD, first guess at the structure, which DFT may not use (6 atoms): 12 s on 4 vCPUs (Intel Xeon).", "r²SCAN single point, 5 runs (6 atoms): from 5 s (256 k-points, light settings) to 8 s (256 k-points, spin-polarised, light settings) on 4 vCPUs (AMD EPYC), summing to 33 s.", "r²SCAN relaxation (6 atoms, 294 k-points, 5 steps): 10 s on 4 vCPUs (AMD EPYC).", "r²SCAN single point with band energies (6 atoms, 384 k-points, bands at 186 k-points): 10 s on 4 vCPUs (AMD EPYC).", "r²SCAN single point with density of states (6 atoms, 144 k-points, 1,152-point k-mesh for the density of states): 12 s on 4 vCPUs (AMD EPYC).", "r²SCAN+SOC single point with density of states (6 atoms, 144 k-points, 1,152-point k-mesh for the density of states): 9 s on 16 vCPUs (AMD EPYC).", "Together these used 7.5 vCPU-minutes."]}}